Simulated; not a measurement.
{"formula": "SrHfSb2", "space_group": "R-3m", "property": "surface energy and work function", "of": {"face": "(0 0 0 1)", "termination": "half a plane of Sr, with Sb at 2.16 Å beneath it as cut"}, "method": {"name": "r²SCAN+rVV10 on a slab", "program": "dft", "known_error": "In our r²SCAN tests, work functions were 0.2 eV too low on average and up to 0.7 (37 faces of 16 crystals), and five elements' mean surface energies within 21% of measurement; compounds' are untested."}, "notes": ["The surface stress is rough: in our test on one face of a metal, it went from 0.8 to 1.9 N/m with the mesh and the thickness.", "The cut leaves half of one plane on each side, and a face that ends in a whole plane can have very different values.", "The cut breaks 19.0 Sr–Sb (3.28 Å) bonds per nm², for the two new faces together.", "The slab is bare and stoichiometric. A learned potential (PET-OMat) chose its cut and starting positions, from which r²SCAN+rVV10 relaxed it. A reconstruction may have been missed, and no other thickness was tried.", "The values leave out spin–orbit coupling."], "caution": "Some of these results are doubtful; see the notes after them.", "values": {"surface_energy_J_per_m2": 1.15, "work_function_eV": 2.02, "tensile_surface_stress_averaged_over_directions_N_per_m": 0.3, "outer_atoms_move_out_from_slab_middle_A": {"Sr": -0.38}}, "structure": {"cell": {"a": 4.268, "c": 22.553}, "sites": [["Sr", "3a", 0, 0, 0], ["Hf", "3b", 0, 0, 0.5], ["Sb", "6c", 0, 0, 0.2375]], "relaxed_in": "r²SCAN+rVV10", "starting_structure": "a calculated one from the Alexandria database", "slab": {"atoms": 16, "thickness_A": 15.0, "surface_cell": {"a": 4.27, "b": 7.39, "gamma": 90.0}}}, "ground_state": {"method": "r²SCAN+rVV10", "program": "dft", "energy_above_hull_meV_per_atom": 0, "magnetic_order": "none"}, "notes_on_the_results": {"notes": ["Those differ slightly, which adds to the error of any difference between the runs, and can by itself fail a check."]}, "run_times": {"this_property": ["The learned potential PET-OMat, first guess at the structure, which DFT may not use (4 atoms): 7 s on 4 vCPUs (Intel Xeon).", "The learned potential PET-OMat, screening and relaxations of candidate slabs, 3 runs (at most 112 atoms): from 18 s (1 face) to 4.0 min (13 faces) on 16 vCPUs, summing to 4.9 min.", "r²SCAN+rVV10 relaxation in a fixed cell, 4 runs (cell with vacuum): from 33 s (20 atoms, 45 k-points, 4 steps) to 3.5 min (32 atoms, 25 k-points, 7 steps) on 16 vCPUs, summing to 6.8 min.", "r²SCAN+rVV10 single point, 2 runs: 69 s (4 atoms, 1,911 k-points) and 3.2 min (20 atoms, 91 k-points, cell with vacuum) on 4 vCPUs (Intel Xeon).", "r²SCAN+rVV10 single point, 4 runs: from 18 s (8 atoms, 882 k-points) to 2.7 min (32 atoms, 49 k-points, cell with vacuum) on 16 vCPUs, summing to 6.3 min.", "r²SCAN+rVV10 single point (16 atoms, 104 k-points, cell with vacuum): 1.9 min on 16 vCPUs (Intel Xeon).", "Together these used 5.6 vCPU-hours.", "These runs were for 4 cuts of its faces together."]}}